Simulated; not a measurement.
{"formula": "C18H17BrN2O2", "space_group": "P2_1", "property": "orbital make-up of the electronic states", "method": {"name": "r²SCAN+rVV10, with Löwdin's projections of the states", "program": "our DFT code", "known_error": "In our tests on 61 crystals, our DFT code and VASP agreed within 0.05 eV on a centre and 1 point on a share nine times in ten, but another choice of orbitals often changes a share by 10 to 60% of itself, and typically moves a centre by 0.1 eV, or by 0.3 for an early metal's d and 0.7 for a metal's p."}, "notes": ["Our DFT code projects the states on free atoms' orbitals, made orthogonal by Löwdin's method, and our own script averages over energy, so counts and shares are approximate.", "A shell's centre is the mean energy of the middle 80% of its filled states, over all its element's atoms, and its marks are the means around their 10% and 90% points. Its count includes its share of the bonds, so a formally empty shell has one too.", "Energies are from the valence-band top, and states are counted down to −12 eV. A shell may have gaps between its marks, so its centre is a mean and needn't be a level. Weight in a distant band can pull a mark far out, and the centre too.", "The shares of the highest filled and the lowest empty state are means over any states that are degenerate with them. Those within 0.3 eV can differ, since a flatter band nearby can outweigh that state.", "The rest of the states lies in shells that aren't named, such as most elements' outer s, or in no orbital, as between the atoms.", "These states are calculated without spin–orbit coupling, which would split Br 4p.", "The remaining notes are on the crystal's structure and ground state.", "In a crystal of molecules, the gap in r²SCAN+rVV10 was typically 35 to 45% narrower than by G₀W₀ in our tests."], "caution": "Some of these results are doubtful; see the notes after them.", "structure": {"cell": {"a": 4.398, "b": 9.325, "c": 18.249, "beta": 94.63}, "sites": [["C", "2a", 0.0085, 0, 0.05], ["C", "2a", 0.0185, 0.5613, 0.8814], ["C", "2a", 0.1349, 0.9256, 0.5748], ["C", "2a", 0.1155, 0.5115, 0.6984], ["C", "2a", 0.1635, 0.005, 0.1861], ["C", "2a", 0.1595, 0.553, 0.0121], ["C", "2a", 0.1439, 0.2068, 0.8193], ["C", "2a", 0.1619, 0.3121, 0.7659], ["C", "2a", 0.2158, 0.6771, 0.8754], ["C", "2a", 0.2455, 0.3849, 0.5289], ["C", "2a", 0.2985, 0.0794, 0.8102], ["C", "2a", 0.3056, 0.4233, 0.6625], ["C", "2a", 0.3587, 0.6671, 0.0056], ["C", "2a", 0.3365, 0.294, 0.7043], ["C", "2a", 0.3861, 0.7291, 0.937], ["C", "2a", 0.4414, 0.4575, 0.592], ["C", "2a", 0.4655, 0.0608, 0.7487], ["C", "2a", 0.4914, 0.1647, 0.6957], ["H", "2a", -0.0719, 0.4739, 0.3742], ["H", "2a", 0.0108, 0.2218, 0.8662], ["H", "2a", 0.0766, 0.5792, 0.4987], ["H", "2a", 0.0341, 0.6178, 0.6838], ["H", "2a", 0.1341, 0.505, 0.0654], ["H", "2a", 0.1654, 0.9117, 0.0446], ["H", "2a", 0.3687, -0.0425, 0.5669], ["H", "2a", 0.1246, 0.8095, 0.5791], ["H", "2a", 0.2991, 0.0902, 0.2137], ["H", "2a", 0.2376, 0.726, 0.8221], ["H", "2a", 0.3233, 0.9224, 0.1709], ["H", "2a", 0.286, -0.0066, 0.8497], ["H", "2a", 0.3311, 0.9086, 0.4077], ["H", "2a", 0.3788, 0.6464, 0.3514], ["H", "2a", 0.4248, 0.1388, 0.4539], ["H", "2a", 0.4942, 0.7071, 0.0535], ["H", "2a", 0.4566, 0.3173, 0.0682], ["O", "2a", 0.2536, 0.2525, 0.5218], ["O", "2a", 0.4526, 0.6081, 0.5855], ["N", "2a", 0.0275, 0.4447, 0.7604], ["N", "2a", 0.07, 0.4729, 0.4864], ["Br", "2a", 0.3475, 0.3789, 0.2639]], "relaxed_in": "r²SCAN+rVV10", "starting_structure": "a measured one from the Crystallography Open Database"}, "values": {"filled_shells": {"C 2p": {"electrons_per_atom": 2.7, "centre_eV": -5.27, "lower_mark_eV": -9.5, "upper_mark_eV": -1.4}, "H 1s": {"electrons_per_atom": 0.6, "centre_eV": -6.17, "lower_mark_eV": -9.9, "upper_mark_eV": -3.3}, "O 2p": {"electrons_per_atom": 4.7, "centre_eV": -3.95, "lower_mark_eV": -8.2, "upper_mark_eV": -1.2}, "N 2p": {"electrons_per_atom": 3.3, "centre_eV": -5.75, "lower_mark_eV": -10.0, "upper_mark_eV": -1.1}, "Br 4p": {"electrons_per_atom": 5.0, "centre_eV": -2.87, "lower_mark_eV": -5.9, "upper_mark_eV": -1.5}}, "shares_within_0.3_eV_of_the_valence_band_top_percent": {"C 2p": 71, "N 2p": 17, "O 2p": 3, "Br 4p": 3, "H 1s": 2, "the rest": 2}, "shares_within_0.3_eV_of_the_conduction_band_bottom_percent": {"C 2p": 87, "H 1s": 2, "N 2p": 2, "Br 4p": 1, "the rest": 8}, "shares_of_the_highest_filled_state_percent": {"C 2p": 67, "N 2p": 21, "O 2p": 4, "Br 4p": 4, "H 1s": 3, "the rest": 2}, "shares_of_the_lowest_empty_state_percent": {"C 2p": 89, "H 1s": 1, "N 2p": 1, "the rest": 8}}, "ground_state": {"method": "r²SCAN+rVV10", "program": "our DFT code", "energy_above_hull_meV_per_atom": 209, "magnetic_order": "none"}, "notes_on_the_results": {"notes": ["What a shell has below the lowest energy that is counted, as in the 2s bands of N, O and F, is left out, so its count can be short. That limit may run through a band here, so the marks and centres of N 2p may depend on it.", "The remaining notes are on the crystal's structure and ground state.", "Its volume ends 6% smaller than in the measured structure from which it began. The calculation leaves out thermal and zero-point expansion."]}, "run_times": {"this_property": ["Our DFT code, r²SCAN+rVV10 single point with density of states (80 atoms, 54 k-points, 234-point k-mesh for the density of states): 7.7 min on 16 vCPUs (Intel Xeon)."]}}